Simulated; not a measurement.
{"material": "amorphous SiO₂/largely crystalline HfO₂ with an oxide layer of 50% Sr and 50% Ta", "family": "dipole layers between amorphous silica and largely crystalline hafnia", "design": {"dopant": "Ta", "codopant": "Sr", "share": 50}, "added_cations_1e14_per_cm2": {"Sr": 3.63, "Ta": 3.63}, "method": "Learned potentials made this structure. NEP89 quenched the two films, and PET-MAD relaxed them, and then, with every mass set to 25 u, melted the middle of the stack at 5000 K, held it at 3200 K for 4.5 ps, cooled it to 1400 K in 9 ps and then to 100 K, and relaxed it. r²SCAN at 500 eV (PAW, Γ point, dipole correction) then relaxed it for up to 12 steps, towards 0.12 eV/Å. Atoms tagged 0 stayed where the potentials put them, and those tagged 2 moved as one body. The undoped stacks' and crystalline oxides' values were calculated beforehand in the DFT code, with the same PAW files. A threshold shift is the vacuum step of a blank, which is the same stack with a layer of HfO₂, less this stack's.", "check_against_measurements": "This method missed its check: for six elements, differences between mean shifts were 0.32 V off, where 0.25 was allowed and predicting no change gives 0.44. That supports a large change's direction, and not its size. The other quantities are unchecked. Measured with Sr alone, in other stacks: the most negative of five caps of unknown dose (Kirsch et al., Applied Physics Letters, 2008), whose shifts were 0.25 to 0.6 V in size (Sivasubramani et al., VLSI Symposium 2007).", "limits": "There is no silicon channel, gate metal or fixed charge, and the layer was put at the interface by hand. The potentials have no explicit long-range electrostatics. PET-MAD's energies favour large dipoles more than r²SCAN's do, so it probably exaggerates differences between layers. The slab's free faces can set its gap. The melt's height is fixed by an assumed volume for each oxide, which the added thickness mostly repeats.", "note": "This is one small glass. Its step scatters from glass to glass by 0.6 to 1.2 V, depending on the layer, so only the mean of many is a prediction. A state's shares are as the DFT code divides it among the atoms, and another division would give other shares.", "zero_of_the_shifts": "The blank only adds HfO₂ to HfO₂, which should shift nothing, yet its vacuum step lies 0.26 ± 0.05 V from that of the stack with no layer, for an unknown cause. So the zero of these shifts is unsure by about that much, and those from the blank were mostly more negative than the measured ones.", "threshold_shift_of_all_cells_V": {"mean": -0.627, "standard_error": 0.074, "cells": 128, "mean_from_the_stack_with_no_layer": -0.362}, "r2SCAN": {"vacuum_step_hafnia_less_silica_eV": -0.897, "slab_gap_eV": 3.841, "highest_filled_state_shares": {"Si": 0.01, "O": 0.94, "Hf": 0.02, "Ta": 0.01, "Sr": 0.02}, "lowest_empty_state_shares": {"Si": 0.01, "O": 0.32, "Hf": 0.04, "Ta": 0.62, "Sr": 0.01}, "threshold_shift_V": -0.708, "largest_force_left_eV_per_angstrom": 0.098, "dopants": {"Sr": {"effective_coordination_number": 5.81, "oxygen_bond_angstrom": 2.589, "share_of_its_oxygens_on_Si": 0.35, "share_of_its_oxygens_on_Hf": 0.4}, "Ta": {"effective_coordination_number": 4.78, "oxygen_bond_angstrom": 1.933, "share_of_its_oxygens_on_Si": 0.21, "share_of_its_oxygens_on_Hf": 0.47}}, "Si_O_Si_bridges": 45, "oxygens_on_one_Si": 6, "O_O_bonds": 0}, "structure_from_the_learned_potentials": {"cell_angstrom": [10.5, 10.5, 30.0], "elements": "Si Si O O Si O O Si O Si Si Si O O O O Si Si O O O O Si O O O O O Si O Si O O O O O Si O Si O Si O O O O O O O O O Si O Si Si Si Si O Si O O O O O Si Si O O O O O O Si O Hf O Hf O O O O O O O O O Hf O Hf Hf O O O O O O Hf Hf O Hf Hf O O O O O O Hf Hf O Hf Hf Hf O O Hf O Hf O O Hf O Hf O O Hf Hf O Hf O O O O O O Hf O O O O Hf O Hf O O Ta O Ta Ta O O Sr O Sr O O O O Ta O O Sr O O O O Sr", "tags": "0110000100011010001011010101101001010110101110000001011100011110110101012221211111212112122112121111211222211121222122222222121122211122112211111111111111111111111111", "positions_angstrom": [[4.136, 7.156, 6.588], [8.244, 0.699, 10.548], [8.973, 8.831, 13.943], [8.192, 3.64, 8.907], [0.783, 10.255, 6.24], [3.46, 0.611, 9.273], [5.888, 6.121, 8.807], [2.991, 5.25, 12.79], [10.328, 5.417, 8.185], [1.398, 2.364, 6.734], [1.23, 7.497, 6.16], [8.754, 7.251, 13.641], [9.005, 10.229, 11.605], [1.045, 3.868, 6.31], [2.359, 3.116, 9.823], [9.166, 0.664, 9.106], [3.33, 0.616, 7.665], [4.938, 7.411, 9.204], [4.201, 7.308, 10.614], [4.761, 0.127, 7.126], [7.659, 0.579, 13.666], [3.902, 5.343, 14.137], [5.347, 4.935, 7.785], [3.992, 0.348, 11.617], [4.253, 4.158, 8.694], [6.61, 0.422, 10.563], [7.31, 9.97, 7.341], [1.52, 6.625, 10.003], [9.056, 10.358, 13.246], [4.71, 5.647, 6.469], [8.865, 3.528, 10.357], [0.608, 2.029, 8.115], [0.932, 1.259, 5.605], [1.325, 0.917, 10.602], [3.703, 7.352, 8.147], [3.684, 4.53, 11.497], [5.804, 9.42, 7.41], [4.962, 2.494, 10.362], [8.995, 6.444, 11.402], [8.168, 1.87, 6.96], [1.031, 2.258, 9.706], [9.794, 10.191, 6.837], [7.827, 3.324, 13.733], [8.251, 2.234, 11.099], [2.507, 6.752, 12.372], [0.265, 6.257, 5.716], [1.03, 7.616, 7.789], [5.348, 8.243, 6.342], [2.071, 10.156, 7.259], [5.714, 8.797, 8.913], [7.937, 3.423, 7.333], [10.438, 3.221, 10.36], [8.584, 0.428, 7.584], [2.728, 0.067, 10.622], [3.835, 3.611, 10.145], [2.59, 7.444, 10.917], [6.418, 3.913, 7.156], [10.377, 4.962, 6.623], [2.784, 7.264, 5.732], [2.258, 9.031, 10.807], [10.28, 0.546, 13.966], [8.625, 4.912, 11.116], [7.738, 7.082, 12.312], [0.256, 6.779, 8.954], [5.348, 1.229, 11.281], [9.994, 6.619, 12.726], [2.973, 2.084, 7.036], [9.515, 7.142, 9.992], [0.846, 8.879, 5.389], [10.219, 7.332, 17.209], [8.918, 4.305, 6.378], [6.907, 2.023, 13.74], [3.571, 0.346, 24.547], [10.191, 7.343, 23.083], [6.057, 2.094, 22.783], [8.586, 5.658, 20.409], [6.055, 5.593, 22.79], [9.97, 7.272, 20.774], [4.647, 2.007, 19.064], [7.434, 7.282, 20.637], [5.959, 0.587, 17.246], [2.14, 7.346, 20.734], [0.806, 9.092, 22.791], [7.417, 4.005, 20.42], [0.804, 5.594, 22.796], [0.694, 7.291, 19.043], [7.652, 6.183, 18.238], [2.278, 2.094, 24.175], [5.989, 0.266, 19.279], [8.82, 3.842, 24.552], [8.781, 2.099, 22.587], [2.782, 3.67, 16.227], [7.444, 0.369, 20.719], [3.534, 2.101, 22.591], [7.246, 9.126, 18.915], [10.191, 3.844, 23.08], [3.281, 2.058, 20.524], [9.92, 5.338, 18.787], [0.811, 3.858, 19.418], [8.592, 2.11, 20.485], [6.056, 9.093, 22.788], [1.933, 5.551, 18.937], [4.717, 7.403, 20.873], [3.532, 9.092, 22.594], [3.569, 3.843, 24.549], [8.778, 5.593, 22.595], [2.277, 5.592, 24.18], [3.312, 8.981, 20.457], [7.227, 2.054, 18.877], [8.637, 9.14, 20.441], [2.277, 9.092, 24.178], [0.696, 0.568, 19.033], [8.82, 0.346, 24.542], [8.818, 7.344, 24.553], [7.526, 9.092, 24.176], [4.655, 9.092, 18.858], [10.194, 0.344, 23.075], [6.379, 3.842, 24.601], [3.528, 5.593, 22.593], [7.528, 2.094, 24.172], [3.568, 7.343, 24.548], [4.944, 0.344, 23.077], [6.381, 0.346, 24.601], [1.128, 3.842, 24.607], [3.331, 5.636, 20.498], [7.526, 5.592, 24.178], [1.18, 0.405, 17.194], [5.797, 3.749, 19.207], [1.131, 0.345, 24.601], [1.128, 7.346, 24.611], [6.378, 7.344, 24.604], [9.913, 0.435, 20.943], [2.193, 0.213, 20.383], [9.93, 3.9, 20.969], [4.94, 3.843, 23.076], [8.78, 9.09, 22.593], [4.674, 0.264, 20.943], [4.631, 3.778, 20.95], [0.806, 2.095, 22.788], [4.941, 7.341, 23.077], [2.291, 8.472, 18.49], [6.065, 7.384, 19.037], [9.967, 2.227, 19.01], [2.161, 3.875, 20.885], [2.143, 5.11, 15.41], [6.079, 2.181, 15.152], [3.649, 8.177, 17.058], [7.071, 2.045, 16.832], [5.888, 3.66, 17.235], [2.658, 6.788, 16.174], [3.472, 1.408, 16.722], [5.345, 7.359, 17.074], [9.949, 9.675, 16.197], [8.362, 4.047, 16.54], [2.011, 2.302, 18.91], [8.405, 6.509, 15.063], [5.708, 1.914, 12.677], [9.088, 5.75, 16.897], [4.898, 5.584, 19.134], [8.674, 1.302, 16.361], [9.944, 2.857, 14.77], [10.148, 9.234, 19.047], [3.65, 9.575, 15.986], [0.311, 5.007, 15.993], [1.688, 4.546, 13.552], [6.161, 4.881, 15.115]]}, "structure_after_r2SCAN": {"cell_angstrom": [10.5, 10.5, 30.0], "elements": "Si Si O O Si O O Si O Si Si Si O O O O Si Si O O O O Si O O O O O Si O Si O O O O O Si O Si O Si O O O O O O O O O Si O Si Si Si Si O Si O O O O O Si Si O O O O O O Si O Hf O Hf O O O O O O O O O Hf O Hf Hf O O O O O O Hf Hf O Hf Hf O O O O O O Hf Hf O Hf Hf Hf O O Hf O Hf O O Hf O Hf O O Hf Hf O Hf O O O O O O Hf O O O O Hf O Hf O O Ta O Ta Ta O O Sr O Sr O O O O Ta O O Sr O O O O Sr", "tags": "0110000100011010001011010101101001010110101110000001011100011110110101012221211111212112122112121111211222211121222122222222121122211122112211111111111111111111111111", "positions_angstrom": [[4.136, 7.156, 6.588], [8.264, 0.708, 10.535], [9.334, 8.963, 13.856], [8.192, 3.64, 8.907], [0.783, 10.255, 6.24], [3.46, 0.611, 9.273], [5.888, 6.121, 8.807], [3.224, 5.296, 12.769], [10.328, 5.417, 8.185], [1.398, 2.364, 6.734], [1.23, 7.497, 6.16], [9.088, 7.388, 13.587], [9.1, 10.25, 11.528], [1.045, 3.868, 6.31], [2.389, 3.109, 9.865], [9.166, 0.664, 9.106], [3.33, 0.616, 7.665], [4.938, 7.411, 9.204], [4.205, 7.318, 10.609], [4.761, 0.127, 7.126], [7.923, 0.686, 13.612], [4.28, 5.499, 13.989], [5.347, 4.935, 7.785], [4.018, 0.401, 11.635], [4.253, 4.158, 8.694], [6.64, 0.404, 10.574], [7.31, 9.97, 7.341], [1.514, 6.644, 10.018], [9.307, 10.48, 13.14], [4.71, 5.647, 6.469], [8.88, 3.551, 10.35], [0.608, 2.029, 8.115], [0.932, 1.259, 5.605], [1.342, 0.924, 10.605], [3.703, 7.352, 8.147], [3.806, 4.564, 11.445], [5.804, 9.42, 7.41], [5.014, 2.487, 10.368], [9.083, 6.485, 11.377], [8.168, 1.87, 6.96], [1.051, 2.263, 9.709], [9.794, 10.191, 6.837], [8.073, 3.431, 13.552], [8.254, 2.25, 11.07], [2.576, 6.744, 12.381], [0.265, 6.257, 5.716], [1.03, 7.616, 7.789], [5.348, 8.243, 6.342], [2.071, 10.156, 7.259], [5.714, 8.797, 8.913], [7.937, 3.423, 7.333], [10.453, 3.232, 10.354], [8.584, 0.428, 7.584], [2.752, 0.084, 10.643], [3.879, 3.597, 10.142], [2.596, 7.451, 10.935], [6.418, 3.913, 7.156], [10.377, 4.962, 6.623], [2.784, 7.264, 5.732], [2.292, 9.046, 10.851], [10.586, 0.725, 13.681], [8.674, 4.961, 11.088], [7.933, 7.164, 12.382], [0.256, 6.779, 8.954], [5.407, 1.239, 11.309], [10.215, 6.682, 12.58], [2.973, 2.084, 7.036], [9.505, 7.186, 9.942], [0.846, 8.879, 5.389], [10.794, 7.499, 17.023], [8.918, 4.305, 6.378], [7.157, 2.125, 13.651], [4.288, 0.527, 24.362], [10.907, 7.524, 22.898], [6.774, 2.275, 22.598], [9.27, 5.833, 20.267], [6.771, 5.774, 22.605], [10.667, 7.458, 20.579], [5.355, 2.194, 18.894], [8.124, 7.462, 20.485], [6.65, 0.73, 17.095], [2.824, 7.53, 20.552], [1.522, 9.273, 22.606], [8.127, 4.162, 20.278], [1.52, 5.775, 22.611], [1.358, 7.482, 18.833], [8.275, 6.263, 18.159], [2.994, 2.275, 23.99], [6.689, 0.44, 19.11], [9.536, 4.023, 24.367], [9.497, 2.28, 22.402], [3.555, 3.92, 16.291], [8.16, 0.557, 20.529], [4.25, 2.282, 22.406], [7.925, 9.282, 18.757], [10.907, 4.025, 22.895], [3.982, 2.231, 20.34], [10.571, 5.506, 18.638], [1.51, 4.029, 19.213], [9.312, 2.291, 20.299], [6.772, 9.274, 22.603], [2.593, 5.742, 18.751], [5.418, 7.596, 20.69], [4.248, 9.273, 22.409], [4.285, 4.024, 24.364], [9.494, 5.774, 22.41], [2.993, 5.773, 23.995], [3.996, 9.157, 20.286], [7.926, 2.242, 18.684], [9.335, 9.317, 20.26], [2.993, 9.273, 23.993], [1.401, 0.745, 18.835], [9.536, 0.527, 24.357], [9.534, 7.524, 24.368], [8.242, 9.273, 23.991], [5.327, 9.264, 18.664], [10.91, 0.525, 22.89], [7.095, 4.023, 24.416], [4.245, 5.774, 22.408], [8.244, 2.275, 23.987], [4.285, 7.524, 24.363], [5.66, 0.525, 22.892], [7.097, 0.526, 24.416], [1.845, 4.023, 24.422], [3.995, 5.815, 20.319], [8.242, 5.773, 23.993], [1.841, 0.573, 16.982], [6.498, 3.943, 19.068], [1.847, 0.526, 24.416], [1.844, 7.526, 24.426], [7.094, 7.525, 24.419], [10.633, 0.615, 20.749], [2.901, 0.384, 20.188], [10.652, 4.062, 20.781], [5.656, 4.024, 22.891], [9.496, 9.271, 22.408], [5.381, 0.44, 20.758], [5.332, 3.955, 20.78], [1.522, 2.276, 22.603], [5.657, 7.522, 22.892], [2.955, 8.667, 18.313], [6.737, 7.552, 18.897], [10.658, 2.394, 18.803], [2.863, 4.052, 20.678], [2.738, 5.244, 15.455], [6.441, 2.335, 15.109], [4.337, 8.366, 16.904], [7.687, 2.248, 16.666], [6.562, 3.878, 17.106], [3.272, 6.965, 16.095], [4.181, 1.573, 16.544], [6.021, 7.509, 16.907], [10.583, 9.882, 15.995], [8.935, 4.216, 16.306], [2.706, 2.459, 18.736], [8.891, 6.637, 15.012], [5.87, 1.91, 12.684], [9.69, 5.872, 16.803], [5.552, 5.76, 18.977], [9.268, 1.528, 16.098], [10.362, 3.102, 14.434], [10.818, 9.419, 18.842], [4.321, 9.724, 15.782], [0.919, 5.073, 16.05], [2.076, 4.515, 13.659], [6.601, 5.105, 15.027]]}, "run_times": ["melt and quench of 2 cells with the learned potential PET-MAD, 64 runs (166 atoms): 3,141 to 6,192 s each on 4 vCPUs (AMD EPYC).", "r²SCAN relaxation, 128 runs (166 atoms): 117 to 1,399 s each on 16 vCPUs (AMD EPYC, Intel Xeon).", "HSE06 single point, 4 runs (166 atoms): 472 to 750 s each on 16 vCPUs (AMD EPYC, Intel Xeon)."]}